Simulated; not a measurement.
{"material": "amorphous Si₀.₈Zr₀.₂O₂ on GaN", "family": "amorphous insulators on GaN and silicon carbide", "design": {"channel": "GaN", "host": "Si", "guest": "Zr", "share": 0.2, "nitrogen": 0}, "what": "one cell of amorphous Si₀.₈Zr₀.₂O₂", "formula": "Zr7O70Si28", "method": "Quenched from the melt with the learned potential PET-MAD, which also gave the vibrations, and relaxed with its cell in r²SCAN (our DFT code). The gap with vibrations is from one snapshot, so its difference from the gap at rest is noisy. A gap is at Γ. It passes over one filled level for every 20 anions, and up to as many empty ones that are spread over fewer than ten atoms. The optical permittivity is from r²SCAN in VASP.", "check_against_measurements": {"summary": "Barriers for holes were compared with 18 photoemission values from three groups, mostly of simple oxides on GaN. A change of insulator within one group's values was 0.63 eV off, against 1.03 eV for predicting no change, but among the metal oxides alone it was hardly better than predicting no change. Barriers for electrons failed the same check (1.6 eV off, no better than no change), and oxynitrides, the interface's own dipole and the other properties are unchecked.", "properties": {"barrier for holes": {"bar": "missed, with an error in a change of 0.63 eV, where 0.5 was allowed and predicting no change gives 1.03", "least_change_taken_as_resolved": "0.65 eV"}}, "failed": {"barrier for electrons": "an error in a change of 1.63 eV, against a bar of 0.50 and 1.60 for predicting no change"}}, "known_limit": "Against 12 measured cases on GaN and SiC, ten of this method's conduction edges were within about 0.8 eV, as often high as low. MgO's was about 3 eV too low, and that of an oxide of Al and Ti 1.5 eV too high. So a change in the barrier for electrons between insulators was no better than predicting none.", "caveats": ["By our own rule, a cell is partly crystallised if its cations' strongest Bragg peak is over half a perfect crystal's. Glassy ones have 0.15 to 0.4 of it, and some lie between.", "The hybrid's gaps of these glasses can miss those of real films by about 2 eV either way. Silica's is 9.9 eV against a measured 8.9 (Afanas'ev and Stesmans, 2000), and MgO's barriers on GaN are 2.3 eV for holes and 0.1 for electrons, against a measured 1.2 and 2.8 (Supardan and colleagues, 2019)."], "quench_ps": 13.8, "partly_crystallised": false, "density_g_cm3": 2.592, "optical_permittivity_zz": 2.375, "gap_ev": {"r2scan": 5.432, "hse06": 6.571, "dielectric_dependent_pbe0": 9.074, "dielectric_dependent_pbe0_with_vibrations": 8.832}, "cations": {"Si": {"anions_around": 4.036, "median_bond_angstrom": 1.624}, "Zr": {"anions_around": 4.857, "median_bond_angstrom": 1.978}}, "largest_force_left_ev_angstrom": 0.027, "structure_from_learned_potential": {"lattice_angstrom": [[11.667, 0.0, 0.0], [0.0, 11.667, 0.0], [0.0, 0.0, 11.667]], "sites_fractional": [["Si", 0.8766, 0.0701, 0.4407], ["O", 0.4073, 0.1441, 0.9965], ["Si", 0.1744, 0.3435, 0.9997], ["Zr", 0.6779, 0.2656, 0.8786], ["Si", 0.0797, 0.7373, 0.7773], ["O", 0.9573, 0.5941, 0.4792], ["O", 0.5727, 0.8167, 0.0181], ["Si", 0.3088, 0.7896, 0.0512], ["Zr", 0.2399, 0.6327, 0.5855], ["O", 0.8717, 0.1959, 0.3856], ["Si", 0.9584, 0.6674, 0.1954], ["O", 0.8946, 0.4775, 0.6569], ["O", 0.3722, 0.9591, 0.6576], ["O", 0.6836, 0.3006, 0.4813], ["O", 0.5015, 0.9724, 0.8499], ["O", 0.2829, 0.0639, 0.1687], ["O", 0.7385, 0.5702, 0.4746], ["Si", 0.4528, 0.0395, 0.7377], ["O", 0.413, 0.255, 0.1883], ["O", 0.299, 0.6809, 0.2944], ["O", 0.6066, 0.846, 0.2471], ["Si", 0.3922, 0.2319, 0.8907], ["O", 0.154, 0.698, 0.4621], ["Si", 0.4984, 0.8424, 0.9021], ["Si", 0.4037, 0.1272, 0.1332], ["O", 0.7317, 0.145, 0.7785], ["Zr", 0.7117, 0.5152, 0.6342], ["O", 0.1185, 0.2286, 0.5438], ["O", 0.2807, 0.3135, 0.9135], ["O", 0.7423, 0.0762, 0.2166], ["O", 0.5105, 0.301, 0.8696], ["O", 0.2994, 0.0335, 0.4618], ["O", 0.7246, 0.297, 0.2515], ["O", 0.7293, 0.8863, 0.7177], ["Si", 0.023, 0.1876, 0.6357], ["O", 0.9486, 0.489, 0.8636], ["O", 0.3482, 0.5218, 0.5167], ["Si", 0.4803, 0.5157, 0.4811], ["Si", 0.3643, 0.6116, 0.1912], ["O", 0.4325, 0.2573, 0.5335], ["O", 0.0393, 0.8655, 0.8058], ["O", 0.2669, 0.3026, 0.3471], ["Si", 0.5276, 0.7904, 0.1503], ["Si", 0.7578, 0.2, 0.1555], ["O", 0.9436, 0.8081, 0.2026], ["Si", 0.3716, 0.9335, 0.5214], ["O", 0.0778, 0.6694, 0.898], ["O", 0.493, 0.9083, 0.4418], ["Si", 0.9371, 0.2179, 0.9858], ["O", 0.207, 0.7282, 0.7237], ["O", 0.3614, 0.7876, 0.5266], ["O", 0.9584, 0.2845, 0.7121], ["O", 0.3644, 0.8113, 0.9256], ["Zr", 0.6101, 0.0139, 0.303], ["Si", 0.1688, 0.7175, 0.3277], ["O", 0.5496, 0.1618, 0.3753], ["O", 0.377, 0.1492, 0.7773], ["O", 0.9546, 0.6053, 0.07], ["O", 0.0678, 0.26, 0.9702], ["O", 0.8638, 0.413, 0.386], ["Si", 0.8525, 0.5509, 0.3999], ["O", 0.0607, 0.0067, 0.1709], ["O", 0.1307, 0.4739, 0.9904], ["O", 0.5931, 0.7742, 0.5825], ["Si", 0.3119, 0.3437, 0.222], ["Si", 0.8903, 0.3889, 0.7828], ["O", 0.5492, 0.7635, 0.8007], ["O", 0.8594, 0.3043, 0.9069], ["O", 0.9508, 0.9792, 0.3671], ["O", 0.5124, 0.4089, 0.3963], ["O", 0.6819, 0.2172, 0.0409], ["Si", 0.9922, 0.5674, 0.6106], ["O", 0.8587, 0.6123, 0.2758], ["Si", 0.5428, 0.2791, 0.4467], ["Si", 0.1817, 0.9975, 0.1013], ["O", 0.9873, 0.6842, 0.6861], ["Si", 0.783, 0.3029, 0.3773], ["O", 0.748, 0.0212, 0.4683], ["Si", 0.6525, 0.7711, 0.7088], ["O", 0.1774, 0.0492, 0.9739], ["O", 0.0937, 0.106, 0.7209], ["O", 0.1927, 0.859, 0.0752], ["Si", 0.4988, 0.768, 0.4838], ["O", 0.3974, 0.8434, 0.1452], ["O", 0.7448, 0.3947, 0.7675], ["Zr", 0.2774, 0.2068, 0.4814], ["O", 0.1197, 0.5167, 0.621], ["O", 0.5079, 0.6446, 0.424], ["O", 0.2089, 0.3231, 0.1317], ["O", 0.2967, 0.6527, 0.0748], ["O", 0.92, 0.0998, 0.5763], ["O", 0.1343, 0.8521, 0.3121], ["O", 0.0836, 0.64, 0.25], ["Si", 0.025, 0.5577, 0.9574], ["O", 0.891, 0.2217, 0.1158], ["O", 0.4977, 0.6536, 0.1757], ["Si", 0.0176, 0.9113, 0.2633], ["O", 0.5066, 0.0493, 0.1769], ["O", 0.7258, 0.6563, 0.7208], ["O", 0.3542, 0.4756, 0.2129], ["Zr", 0.0606, 0.0207, 0.8584], ["O", 0.5488, 0.4989, 0.6008], ["O", 0.5583, 0.0664, 0.6507], ["Zr", 0.7229, 0.0389, 0.6503], ["O", 0.9269, 0.0906, 0.9323]]}, "structure_after_r2scan": {"lattice_angstrom": [[12.122, -0.077, 0.447], [-0.077, 11.398, -0.247], [0.447, -0.247, 11.82]], "sites_fractional": [["Si", 0.9122, 0.0767, 0.4843], ["O", 0.3889, 0.1297, 0.9857], ["Si", 0.1657, 0.3419, 0.9978], ["Zr", 0.6691, 0.2863, 0.9044], ["Si", 0.0876, 0.7397, 0.7771], ["O", 0.9606, 0.5952, 0.4872], ["O", 0.5453, 0.8053, 0.9789], ["Si", 0.2935, 0.7885, 0.0455], ["Zr", 0.239, 0.62, 0.5772], ["O", 0.8392, 0.161, 0.4126], ["Si", 0.9721, 0.6549, 0.2085], ["O", 0.8893, 0.4861, 0.6654], ["O", 0.3865, 0.9812, 0.6324], ["O", 0.6785, 0.3073, 0.4917], ["O", 0.4843, 0.9622, 0.8259], ["O", 0.2688, 0.0615, 0.1706], ["O", 0.75, 0.5571, 0.4784], ["Si", 0.4594, 0.0478, 0.724], ["O", 0.39, 0.2589, 0.1691], ["O", 0.2991, 0.6908, 0.2853], ["O", 0.5936, 0.8463, 0.1973], ["Si", 0.3907, 0.233, 0.8952], ["O", 0.1621, 0.6904, 0.4622], ["Si", 0.4679, 0.8313, 0.8754], ["Si", 0.3829, 0.1244, 0.1214], ["O", 0.6991, 0.1299, 0.8484], ["Zr", 0.7041, 0.4851, 0.6247], ["O", 0.1815, 0.274, 0.586], ["O", 0.278, 0.31, 0.9186], ["O", 0.7261, 0.083, 0.1875], ["O", 0.5055, 0.3072, 0.895], ["O", 0.3144, 0.0351, 0.4434], ["O", 0.7477, 0.2991, 0.2732], ["O", 0.6945, 0.8585, 0.7439], ["Si", 0.0666, 0.2179, 0.6408], ["O", 0.9445, 0.4976, 0.8684], ["O", 0.3578, 0.517, 0.5059], ["Si", 0.4883, 0.514, 0.4701], ["Si", 0.3527, 0.6123, 0.1768], ["O", 0.4411, 0.2575, 0.5245], ["O", 0.0594, 0.8749, 0.8071], ["O", 0.2564, 0.3053, 0.3421], ["Si", 0.51, 0.7865, 0.114], ["Si", 0.7573, 0.2172, 0.1573], ["O", 0.9483, 0.796, 0.2321], ["Si", 0.3832, 0.9389, 0.5016], ["O", 0.0804, 0.6734, 0.8957], ["O", 0.5065, 0.9059, 0.4239], ["Si", 0.9313, 0.2222, 0.9732], ["O", 0.21, 0.7228, 0.7153], ["O", 0.3697, 0.7914, 0.5154], ["O", 0.9767, 0.3006, 0.714], ["O", 0.3383, 0.8122, 0.9159], ["Zr", 0.5929, 0.0141, 0.2624], ["Si", 0.1718, 0.7159, 0.3305], ["O", 0.5667, 0.1602, 0.365], ["O", 0.3899, 0.1608, 0.7731], ["O", 0.9664, 0.6072, 0.0779], ["O", 0.0623, 0.2582, 0.9607], ["O", 0.8804, 0.3895, 0.4175], ["Si", 0.8685, 0.5333, 0.4125], ["O", 0.0538, 0.0042, 0.1978], ["O", 0.1256, 0.4729, 0.9792], ["O", 0.5903, 0.7758, 0.5718], ["Si", 0.2898, 0.3447, 0.2139], ["Si", 0.8897, 0.3959, 0.7835], ["O", 0.5035, 0.7388, 0.7725], ["O", 0.8571, 0.3077, 0.903], ["O", 0.9506, 0.9676, 0.3983], ["O", 0.5253, 0.4039, 0.3829], ["O", 0.679, 0.2696, 0.0678], ["Si", 0.9902, 0.5714, 0.6156], ["O", 0.8822, 0.5795, 0.2853], ["Si", 0.5522, 0.2794, 0.4405], ["Si", 0.1656, 0.9965, 0.1132], ["O", 0.9935, 0.6915, 0.6938], ["Si", 0.789, 0.2879, 0.3977], ["O", 0.835, 0.035, 0.5927], ["Si", 0.6224, 0.7482, 0.7002], ["O", 0.1573, 0.053, 0.9931], ["O", 0.108, 0.1205, 0.7222], ["O", 0.181, 0.8555, 0.0843], ["Si", 0.504, 0.7678, 0.4754], ["O", 0.3862, 0.8445, 0.126], ["O", 0.7482, 0.3831, 0.7673], ["Zr", 0.2937, 0.2159, 0.4729], ["O", 0.1114, 0.5144, 0.615], ["O", 0.5179, 0.6418, 0.4108], ["O", 0.1889, 0.3271, 0.1301], ["O", 0.2855, 0.6489, 0.0683], ["O", 0.0145, 0.1522, 0.5305], ["O", 0.1331, 0.8512, 0.325], ["O", 0.0935, 0.6331, 0.2535], ["Si", 0.0264, 0.5606, 0.9558], ["O", 0.8851, 0.2261, 0.1041], ["O", 0.4818, 0.6493, 0.1464], ["Si", 0.0179, 0.9049, 0.289], ["O", 0.4872, 0.0572, 0.1609], ["O", 0.6912, 0.6319, 0.7124], ["O", 0.3374, 0.477, 0.205], ["Zr", 0.0722, 0.0357, 0.859], ["O", 0.5491, 0.4975, 0.5857], ["O", 0.5776, 0.0766, 0.6566], ["Zr", 0.7153, 0.0237, 0.7141], ["O", 0.9251, 0.0912, 0.9151]]}, "run_times": ["r²SCAN and HSE06 on the channel's crystal in our DFT code (4 atoms): 11 s on 16 vCPUs (Intel Xeon).", "melt, quench and vibrations of the glass with PET-MAD, 6 runs (105 atoms): 2,096 to 2,919 s each on 4 vCPUs (AMD EPYC).", "r²SCAN relaxation of the glass in our DFT code, 6 runs (105 atoms): 147 to 298 s each on 16 vCPUs (AMD EPYC, Intel Xeon).", "levels of the glass in our DFT code, once with HSE06 and twice with dielectric-dependent PBE0, 6 runs (105 atoms): 172 to 448 s each on 16 vCPUs (AMD EPYC, Intel Xeon).", "melt and quench of the insulator on the channel with PET-MAD, 10 runs (297 atoms): 1,049 to 2,333 s each on 16 vCPUs (AMD EPYC, Intel Xeon).", "r²SCAN relaxation of the stack in our DFT code, 10 runs (387 atoms): 386 to 606 s each on 16 vCPUs (AMD EPYC, Intel Xeon)."]}